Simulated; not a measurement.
{"formula": "FeSi4P4", "space_group": "P1", "property": "shifts of the vibrations at Γ with pressure", "method": {"name": "harmonic modes at Γ, from force constants by perturbation theory in r²SCAN, in cells with 2% less and more volume, with the shape and atoms relaxed", "program": "The DFT code, with our own scripts for the modes and their slopes", "known_error": "In our tests on 14 insulators without moments, half of 62 measured slopes, all under 10 cm⁻¹ per GPa, were met within 0.4, and nine in ten within 1.1."}, "notes": ["A Grüneisen parameter is −d ln ν/d ln V, and a slope is that times the frequency over the bulk modulus, both at zero pressure and 0 K.", "Polar modes are taken at their transverse frequencies.", "In our tests, two codes' Grüneisen parameters differed by up to 0.15 for lines above 170 cm⁻¹, and mostly by up to 0.4 for those from 90 to 150, and none under 90 was compared.", "The cell's angles change too, so the axes' changes needn't add up to the volume's.", "The remaining notes are on the crystal's structure and ground state.", "The gap in r²SCAN is typically 20 to 30% too narrow, by our tests."], "values": {"highest_mode_slope_cm-1_per_GPa": 4.2, "highest_mode_gruneisen_parameter": 0.96, "least_gruneisen_parameter_of_modes_from_50_cm-1": 0.0, "modes": [{"frequency_cm-1": 211, "symmetry": "A", "allowed_in": "Raman and infrared", "gruneisen_parameter": 0.0, "slope_cm-1_per_GPa": 0.0, "kinetic_energy_and_motion": "Si 52%, P 42%"}, {"frequency_cm-1": 227, "symmetry": "A", "allowed_in": "Raman and infrared", "gruneisen_parameter": 0.22, "slope_cm-1_per_GPa": 0.4, "kinetic_energy_and_motion": "Si 54%, P 45%"}, {"frequency_cm-1": 229, "symmetry": "A", "allowed_in": "Raman and infrared", "gruneisen_parameter": 0.27, "slope_cm-1_per_GPa": 0.5, "kinetic_energy_and_motion": "Si 50%, P 44%"}, {"frequency_cm-1": 233, "symmetry": "A", "allowed_in": "Raman and infrared", "gruneisen_parameter": 0.19, "slope_cm-1_per_GPa": 0.4, "kinetic_energy_and_motion": "Si 49%, P 44%"}, {"frequency_cm-1": 247, "symmetry": "A", "allowed_in": "Raman and infrared", "gruneisen_parameter": 0.36, "slope_cm-1_per_GPa": 0.7, "kinetic_energy_and_motion": "Si 51%, P 42%"}, {"frequency_cm-1": 255, "symmetry": "A", "allowed_in": "Raman and infrared", "gruneisen_parameter": 0.62, "slope_cm-1_per_GPa": 1.3, "kinetic_energy_and_motion": "P 53%, Si 42%"}, {"frequency_cm-1": 264, "symmetry": "A", "allowed_in": "Raman and infrared", "gruneisen_parameter": 0.43, "slope_cm-1_per_GPa": 0.9, "kinetic_energy_and_motion": "P 47%, Si 41%"}, {"frequency_cm-1": 278, "symmetry": "A", "allowed_in": "Raman and infrared", "gruneisen_parameter": 1.12, "slope_cm-1_per_GPa": 2.6, "kinetic_energy_and_motion": "P 50%, Si 45%"}, {"frequency_cm-1": 312, "symmetry": "A", "allowed_in": "Raman and infrared", "gruneisen_parameter": 1.73, "slope_cm-1_per_GPa": 4.5, "kinetic_energy_and_motion": "Fe 57%, P 27%, Si 16%"}, {"frequency_cm-1": 321, "symmetry": "A", "allowed_in": "Raman and infrared", "gruneisen_parameter": 1.56, "slope_cm-1_per_GPa": 4.2, "kinetic_energy_and_motion": "Fe 62%, P 21%, Si 17%"}, {"frequency_cm-1": 339, "symmetry": "A", "allowed_in": "Raman and infrared", "gruneisen_parameter": 1.64, "slope_cm-1_per_GPa": 4.7, "kinetic_energy_and_motion": "Fe 51%, P 32%, Si 18%"}, {"frequency_cm-1": 356, "symmetry": "A", "allowed_in": "Raman and infrared", "gruneisen_parameter": 0.92, "slope_cm-1_per_GPa": 2.7, "kinetic_energy_and_motion": "P 61%, Si 35%"}, {"frequency_cm-1": 388, "symmetry": "A", "allowed_in": "Raman and infrared", "gruneisen_parameter": 1.31, "slope_cm-1_per_GPa": 4.2, "kinetic_energy_and_motion": "Si 55%, P 36%"}, {"frequency_cm-1": 402, "symmetry": "A", "allowed_in": "Raman and infrared", "gruneisen_parameter": 1.31, "slope_cm-1_per_GPa": 4.4, "kinetic_energy_and_motion": "Si 51%, P 48%; stretches Si–P"}, {"frequency_cm-1": 408, "symmetry": "A", "allowed_in": "Raman and infrared", "gruneisen_parameter": 1.4, "slope_cm-1_per_GPa": 4.8, "kinetic_energy_and_motion": "Si 51%, P 47%; stretches Si–P"}, {"frequency_cm-1": 417, "symmetry": "A", "allowed_in": "Raman and infrared", "gruneisen_parameter": 1.26, "slope_cm-1_per_GPa": 4.4, "kinetic_energy_and_motion": "Si 51%, P 49%; stretches Si–P"}, {"frequency_cm-1": 427, "symmetry": "A", "allowed_in": "Raman and infrared", "gruneisen_parameter": 1.61, "slope_cm-1_per_GPa": 5.7, "kinetic_energy_and_motion": "Si 50%, P 47%; stretches Si–P"}, {"frequency_cm-1": 435, "symmetry": "A", "allowed_in": "Raman and infrared", "gruneisen_parameter": 1.53, "slope_cm-1_per_GPa": 5.6, "kinetic_energy_and_motion": "P 52%, Si 48%; stretches Si–P"}, {"frequency_cm-1": 444, "symmetry": "A", "allowed_in": "Raman and infrared", "gruneisen_parameter": 1.26, "slope_cm-1_per_GPa": 4.7, "kinetic_energy_and_motion": "P 55%, Si 45%; stretches Si–P"}, {"frequency_cm-1": 458, "symmetry": "A", "allowed_in": "Raman and infrared", "gruneisen_parameter": 1.34, "slope_cm-1_per_GPa": 5.1, "kinetic_energy_and_motion": "Si 57%, P 41%; stretches Si–P"}, {"frequency_cm-1": 476, "symmetry": "A", "allowed_in": "Raman and infrared", "gruneisen_parameter": 1.09, "slope_cm-1_per_GPa": 4.3, "kinetic_energy_and_motion": "Si 54%, P 43%; stretches Si–P"}, {"frequency_cm-1": 495, "symmetry": "A", "allowed_in": "Raman and infrared", "gruneisen_parameter": 1.07, "slope_cm-1_per_GPa": 4.4, "kinetic_energy_and_motion": "P 52%, Si 47%; stretches Si–P"}, {"frequency_cm-1": 514, "symmetry": "A", "allowed_in": "Raman and infrared", "gruneisen_parameter": 1.09, "slope_cm-1_per_GPa": 4.7, "kinetic_energy_and_motion": "Si 53%, P 47%; stretches Si–P"}, {"frequency_cm-1": 524, "symmetry": "A", "allowed_in": "Raman and infrared", "gruneisen_parameter": 0.96, "slope_cm-1_per_GPa": 4.2, "kinetic_energy_and_motion": "Si 52%, P 48%; stretches Si–P"}], "bulk_modulus_GPa": 120, "percent_change_of_axes_for_1_percent_of_volume": {"a": 0.33, "b": 0.34, "c": 0.33}}, "structure": {"cell": {"a": 4.873, "b": 5.545, "c": 6.06, "alpha": 85.34, "beta": 68.37, "gamma": 70.39}, "sites": [["Fe", "1a", 0, 0, 0], ["Si", "1a", 0.2385, 0.3382, 0.431], ["Si", "1a", 0.3458, 0.5999, 0.8853], ["Si", "1a", 0.681, 0.7771, 0.2165], ["Si", "1a", 0.8473, 0.9715, 0.6973], ["P", "1a", 0.1568, 0.0112, 0.3092], ["P", "1a", 0.3296, 0.2194, 0.7686], ["P", "1a", 0.6341, 0.3998, 0.1177], ["P", "1a", 0.7637, 0.6423, 0.5646]], "relaxed_in": "r²SCAN", "starting_structure": "a calculated one from the Materials Project"}, "ground_state": {"method": "r²SCAN", "program": "dft", "energy_above_hull_meV_per_atom": 0, "magnetic_order": "none"}, "notes_on_the_results": {"notes": ["A separate calculation of its harmonic spectrum, by frozen waves, found no imaginary mode at its own wavevectors."]}, "run_times": {"this_property": ["r²SCAN relaxation in a fixed cell, 9 runs (9 atoms, 280 k-points): from 10 s (3 steps) to 29 s (4 steps) on 16 vCPUs, summing to 2.9 min.", "r²SCAN DFPT Γ-point phonons with their ground state, 3 runs (9 atoms, 120 k-points): 20 to 33 s each on 16 vCPUs, summing to 78 s.", "Together these used 67 vCPU-minutes."]}}